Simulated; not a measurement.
{"formula": "C11H11N3O", "space_group": "P2_1", "property": "relaxed structure and formation energy", "method": {"name": "r²SCAN+rVV10", "program": "dft", "known_error": "On molecular and organic crystals with hydrogen in our tests, none with a Hubbard U, it put 14 formation energies 0.1 eV per atom below their measured enthalpies, and made volumes 5% too small, on average. Its competing phases and elements may have used any of our builds. Put on one zero, their energies agreed within 0.13 meV per atom in nine of ten, but about one magnetic run in fifty ended in another state."}, "notes": ["The hull is built from a list of measured and predicted phases of these elements, in the same method. Most of those were relaxed by a learned potential and then loosely by DFT, which in a few left the potential's cell as it was.", "The formation energy leaves out zero-point energy, which matters with so much hydrogen, and in our tests those of compounds rich in N–H bonds lay 0.06 to 0.19 eV per atom below their measured enthalpies.", "The cohesive energy is relative to free atoms, and not to free molecules.", "An organic compound can lie far above the hull and still keep, since its bonds change only over high barriers.", "The groups are judged by their atoms' distances, and leave out bonds to metals.", "A label such as C1 counts that element's sites, in the structure's order.", "The formation energy is relative to graphite, H₂ molecules, O₂ molecules and N₂ molecules.", "Our list of phases has no other structure of this formula, so none was compared.", "In a crystal of molecules, the gap in r²SCAN+rVV10 was typically 35 to 45% narrower than by G₀W₀ in our tests."], "structure": {"cell": {"a": 7.883, "b": 7.318, "c": 8.233, "beta": 94.74}, "sites": [["C", "2a", 0.0299, 0, 0.1927], ["C", "2a", 0.0615, 0.8327, 0.7661], ["C", "2a", 0.091, 0.3788, 0.3416], ["C", "2a", 0.0948, 0.653, 0.833], ["C", "2a", 0.1532, 0.2639, 0.4689], ["C", "2a", 0.1707, 0.5487, 0.3277], ["C", "2a", 0.2428, 0.6267, 0.9284], ["C", "2a", 0.2887, 0.3158, 0.5761], ["C", "2a", 0.3068, 0.6023, 0.4339], ["C", "2a", 0.3606, 0.7722, 0.9621], ["C", "2a", 0.3689, 0.4853, 0.5606], ["H", "2a", -0.0018, 0.3946, 0.8991], ["H", "2a", 0.0225, 0.9364, 0.3119], ["H", "2a", 0.092, 0.1347, 0.4901], ["H", "2a", 0.1602, 0.0482, 0.1872], ["H", "2a", 0.1221, 0.6408, 0.2321], ["H", "2a", 0.2754, 0.4946, 0.9817], ["H", "2a", 0.3317, 0.2262, 0.6756], ["H", "2a", 0.3876, 0.0493, 0.9169], ["H", "2a", 0.3635, 0.7359, 0.4207], ["H", "2a", 0.4494, 0.159, 0.3351], ["H", "2a", 0.4839, -0.0369, 0.2259], ["O", "2a", 0.5003, 0.7617, 0.0469], ["N", "2a", 0.1673, 0.9693, 0.8007], ["N", "2a", 0.3093, 0.9366, 0.8957], ["N", "2a", 0.5065, 0.5298, 0.6659]], "relaxed_in": "r²SCAN+rVV10", "before_relaxation": {"source": "a measured one from the Crystallography Open Database", "space_group": "P2_1", "cell": {"a": 8.017, "b": 7.199, "c": 8.944, "beta": 98.29}, "sites": [["C", "2a", 0.0357, 0, 0.1912], ["C", "2a", 0.0625, 0.8332, 0.7683], ["C", "2a", 0.0901, 0.3794, 0.3405], ["C", "2a", 0.0935, 0.6517, 0.8346], ["C", "2a", 0.1328, 0.28, 0.475], ["C", "2a", 0.1868, 0.5339, 0.3165], ["C", "2a", 0.2393, 0.6246, 0.9279], ["C", "2a", 0.2667, 0.3357, 0.581], ["C", "2a", 0.3213, 0.5882, 0.4227], ["C", "2a", 0.3585, 0.7729, 0.9636], ["C", "2a", 0.3632, 0.4896, 0.5567], ["H", "2a", 0.002, 0.3966, 0.8733], ["H", "2a", 0.0531, 0.9644, 0.2948], ["H", "2a", 0.0553, 0.1669, 0.4991], ["H", "2a", 0.1454, 0.03, 0.1837], ["H", "2a", 0.173, 0.5983, 0.2261], ["H", "2a", 0.2751, 0.5089, 0.98], ["H", "2a", 0.295, 0.2748, 0.6705], ["H", "2a", 0.3822, 0.0357, 0.9162], ["H", "2a", 0.3898, 0.701, 0.4026], ["H", "2a", 0.44, 0.1302, 0.3501], ["H", "2a", 0.4909, 0.0136, 0.2456], ["O", "2a", 0.4953, 0.7617, 0.0494], ["N", "2a", 0.1674, 0.9714, 0.801], ["N", "2a", 0.31, 0.938, 0.8978], ["N", "2a", 0.4969, 0.5431, 0.6631]]}}, "values": {"formation_energy_eV_per_atom": -0.1, "energy_above_hull_meV_per_atom": 193, "cohesive_energy_eV_per_atom": 5.01, "band_gap_eV": 2.33, "gap_is_direct": true, "least_direct_gap_eV": 2.33, "density_g_per_cm3": 1.41, "volume_Å3_per_atom": 9.1, "magnetic_order": "none", "covalent_groups_of_non_metals_per_formula_unit": {"C11H11N3O": 1}, "dimensions_of_bonding": 0, "is_polar": true, "nearest_neighbours_Å": {"H–N": 1.01, "C–H": 1.08, "C–O": 1.26, "C–N": 1.32, "C–C": 1.37}, "neighbours": {"C1": "3 H at 1.09 Å and 1 C at 1.49 Å", "C2 and C11": "1 N at 1.32 to 1.37 Å and 2 C at 1.40 to 1.47 Å", "C3 and C4": "3 C at 1.37 to 1.49 Å", "C5, C6, C7, C8 and C9": "1 H at 1.08 Å and 2 C at 1.37 to 1.43 Å (C–C–C 120 to 122°)", "C10": "1 O at 1.26 Å, 1 N at 1.37 Å and 1 C at 1.43 Å", "H1, H2, H3, H4, H5, H6, H7 and H9": "1 C at 1.08 to 1.09 Å", "H8": "1 N at 1.04 Å, facing 1 O at 1.80 Å (N–H···O 173°)", "H10": "1 N at 1.01 Å", "H11": "1 N at 1.01 Å, facing 1 O at 2.10 Å (N–H···O 162°)", "O": "1 C at 1.26 Å", "N1": "1 C at 1.32 Å and 1 N at 1.33 Å (C–N–N 118°)", "N2": "1 H at 1.04 Å, 1 N at 1.33 Å and 1 C at 1.37 Å (N–N–C 127°)", "N3": "2 H at 1.01 Å (117° apart) and 1 C at 1.37 Å"}, "lowest_mixture_of_other_formulas": [{"formula": "C", "share_of_atoms": 0.423}, {"formula": "NH3", "space_group": "P2_13", "share_of_atoms": 0.308, "formation_energy_eV_per_atom": -0.365, "structure_is_from": "the Materials Project"}, {"formula": "NH3·H2O", "space_group": "Pbca", "share_of_atoms": 0.269, "formation_energy_eV_per_atom": -0.675}], "energy_above_that_mixture_meV_per_atom": 193}, "measured": ["Measured at an unlisted temperature: a = 8.017 Å, b = 7.199 Å, c = 8.944 Å and β = 98.29° (Prout et al., Acta Crystallographica B, 1994; COD 2101089). The relaxed volume is 7.3% smaller. In the measured cell, the relaxed fractional coordinates put every atom but H within 0.23 Å of its measured place, and every H within 0.53 Å. A measured place of H is often rough, above all where it was found with X-rays, which hardly see H and put it too near the atom that it is bonded to."], "notes_on_the_results": {"notes": ["DFT reaches this structure both by itself and after a learned potential has taken the relaxation's first steps. No distortion of lower symmetry was looked for, except any that an order of spins or orbitals brings, so the crystal may be unstable against one.", "Its volume ends 7% smaller and its cell's c ends 8% shorter than in the measured structure from which it began. The calculation leaves out thermal and zero-point expansion.", "The strongest bonds, judged by their lengths, form separate C₁₁H₁₁ON₃ groups, and the shortest contact between those is H–O at 1.80 Å. Between atoms other than H it is O–N at 2.83 Å.", "No moments survive from a start with parallel spins.", "The band gap is direct, at a point near k = (0.3, 0, −0.37). The valence bands are as high at a point near k = (0.18, 0, −0.23), to within 0.01 eV. The conduction bands are as low at the zone-boundary point k = (0.5, 0, −0.5), to within 0.01 eV. Here k is in the reciprocal axes of the conventional cell."]}, "run_times": {"relaxation_and_ground_state": ["The learned potential PET-MAD, first guess at the structure, which DFT may not use (52 atoms): 44 s on 4 vCPUs (AMD EPYC).", "r²SCAN+rVV10 single point, 2 runs (52 atoms, 24 k-points, spin-polarised): 18 to 19 s each on 16 vCPUs (AMD EPYC).", "r²SCAN+rVV10 relaxation, 5 runs (52 atoms): from 13 s (3×3×3 k-mesh, 2 steps) to 52 s (24 k-points, 16 steps) on 16 vCPUs (AMD EPYC), summing to 2.2 min.", "r²SCAN+rVV10 single point with band energies, 2 runs (52 atoms, 24 k-points): 14 s (bands at 25 k-points) and 27 s (bands at 77 k-points) on 16 vCPUs (AMD EPYC).", "Together these used 58 vCPU-minutes."]}}